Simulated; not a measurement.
{"formula": "Rb2KUBr6", "space_group": "C2/m", "property": "relaxed structure and formation energy", "method": {"name": "r²SCAN+U (U = 1 eV on uranium)", "program": "dft", "known_error": "On oxides and halides of Ce and uranium in our tests, it missed measured formation enthalpies by 0.04 eV per atom on average."}, "notes": ["A learned potential took the relaxation's first steps, and DFT finished it. No distortion of lower symmetry was looked for, except any that an order of spins or orbitals brings, so the crystal may be unstable against one.", "The values with spin–orbit coupling rest on a further run, with no atom moved and the spins started along c. All the others leave it out.", "The hull is built from a list of measured and predicted phases of these elements, in the same method. Most of those were relaxed by a learned potential and then loosely by DFT, which in a few left the potential's cell as it was.", "The energies of the metals with a U, and of O₂, F₂ and Cl₂, each have a shift that is fitted to measured formation enthalpies.", "A label such as Br1 counts that element's sites, in the structure's order.", "The formation energy is relative to bcc Rb, bcc K, uranium's fitted energy and solid Br₂.", "Our list of phases has no other structure of this formula, so none was compared.", "The moments on uranium are the spins alone, without the orbital moment, which opposes the spin and is usually as large or larger. The real moments on uranium, and their order, may be quite different, or they may vanish.", "Uranium has no stable isotope, so this crystal is radioactive.", "The formation energy isn't corrected for spin–orbit coupling.", "In our tests on UO₂, CeO₂ and CeF₃, the gap in r²SCAN+U was about 1 to 3 eV too narrow (against the measured gaps in Chen and Kaltsoyannis, J. Phys. Chem. C 126, 11426, 2022; Lukens et al., Chemical Science, 2023; and Itoh et al., Journal of Luminescence, 2009).", "With spin–orbit coupling a gap in r²SCAN+U is usually too narrow, so it needn't be nearer the real one than the gap without.", "r²SCAN+U can choose the wrong magnetic order, or give one to a crystal that really has none."], "caution": "Some of these results are doubtful; see the notes after them.", "structure": {"cell": {"a": 14.216, "b": 8.269, "c": 8.416, "beta": 124.28}, "sites": [["Rb", "4i", 0.2477, 0, 0.7249], ["K", "2a", 0, 0, 0], ["U", "2d", 0, 0.5, 0.5], ["Br", "4i", 0.2676, 0, 0.1533], ["Br", "8j", 0.0692, 0.2556, 0.3347]], "relaxed_in": "r²SCAN+U (U = 1 eV on uranium)", "before_relaxation": {"source": "a calculated one from the Alexandria database", "space_group": "C2/m", "cell": {"a": 14.297, "b": 8.419, "c": 8.437, "beta": 123.99}, "sites": [["Rb", "4i", 0.2469, 0, 0.7211], ["K", "2a", 0, 0, 0], ["U", "2d", 0, 0.5, 0.5], ["Br", "4i", 0.2714, 0, 0.1547], ["Br", "8j", 0.0675, 0.258, 0.3357]]}}, "values": {"formation_energy_eV_per_atom": -1.928, "energy_above_hull_meV_per_atom": 36, "band_gap_eV": 2.37, "gap_is_direct": true, "least_direct_gap_eV": 2.37, "density_g_per_cm3": 3.77, "volume_Å3_per_atom": 40.87, "magnetic_order": "ferromagnetic", "kind_of_order_is_decided_in_this_method": false, "net_moment_μB_per_formula_unit": 3.0, "band_gap_with_spin_orbit_eV": 2.14, "dimensions_of_bonding": 3, "is_polar": false, "nearest_neighbours_Å": {"U–Br": 2.92, "K–Br": 3.2, "Rb–Br": 3.45}, "neighbours": {"Rb": "7 Br (5 at 3.45 to 3.55 and 2 at 4.29 Å) [2 more Br at 4.74 Å]", "K": "6 Br (4 at 3.20 and 2 at 3.26 Å) [KBr₆ octahedron, angles 83 to 97°]", "U": "6 Br (4 at 2.92 and 2 at 2.93 Å) [UBr₆ octahedron]", "Br1": "1 U at 2.93 Å, 1 K at 3.26 Å and 3 Rb (1 at 3.45 and 2 at 4.29 Å)", "Br2": "1 U at 2.92 Å, 1 K at 3.20 Å and 2 Rb at 3.51 and 3.55 Å"}, "lowest_mixture_of_other_formulas": [{"formula": "Rb2UBr5", "space_group": "Pnma", "share_of_atoms": 0.8, "formation_energy_eV_per_atom": -1.958, "structure_is_from": "the Materials Project"}, {"formula": "KBr", "space_group": "Fm-3m", "share_of_atoms": 0.2, "formation_energy_eV_per_atom": -1.988, "structure_is_from": "the Materials Project"}], "energy_above_that_mixture_meV_per_atom": 36}, "notes_on_the_results": {"notes": ["The magnetic order is undecided, since the lowest states are too close to rank with confidence. The spins lie 8.2 Å or more apart and hardly couple, so they would be paramagnetic at all but the lowest temperatures.", "Occupations of the f shells' natural orbitals, out of 1 for each spin, with U = 1 eV on uranium: U, majority 1.00 × 3, 0.04 × 2, 0.01 × 2 and minority 0.04 × 2, 0.03, 0.01 × 3, 0.00. These 5f orbitals are found without spin–orbit coupling, which would mix them, so the real states are combinations of them.", "The electrons with a U may settle in several states, and this is the lowest that a search found in this cell.", "The band gap is direct, at Γ. Both edges of the gap belong to the majority spin."]}, "run_times": {"relaxation_and_ground_state": ["The learned potential PET-OMat, first guess at the structure, which DFT may not use (10 atoms): 9 s on 4 vCPUs (AMD EPYC).", "r²SCAN+U single point, 11 runs: from 11 s (10 atoms, 16 k-points, light settings) to 84 s (10 atoms, 24 k-points, spin-polarised) on 4 vCPUs (Intel Xeon), summing to 5.3 min.", "r²SCAN+U single point, 3 runs (20 atoms, spin-polarised, light settings): from 6 s to 13 s (both of those: 15 k-points) on 16 vCPUs, summing to 28 s.", "r²SCAN+U search for the lowest filling of the orbitals, 2 runs (10 atoms, 6 k-points, spin-polarised, light settings): 16 to 48 s each on 4 vCPUs (Intel Xeon).", "r²SCAN+U relaxation, 4 runs (spin-polarised): from 29 s (10 atoms, 105 k-points, 2 steps) to 91 s (20 atoms, 60 k-points, 2 steps) on 16 vCPUs, summing to 4.5 min.", "r²SCAN+U single point with band energies, 2 runs (10 atoms, 120 k-points, spin-polarised): 37 s (bands at 13 k-points) and 68 s (bands at 74 k-points) on 16 vCPUs (Intel Xeon).", "r²SCAN+U single point with band energies (10 atoms, 16 k-points, bands at 13 k-points, spin-polarised): 32 s on 4 vCPUs (Intel Xeon).", "r²SCAN+U+SOC single point with band energies, 2 runs (10 atoms, 16 k-points): 41 s (bands at 13 k-points) and 3.2 min (with a search for the band edges over many further k-points) on 16 vCPUs (Intel Xeon).", "Together these used 3.3 vCPU-hours."]}}